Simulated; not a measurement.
{"formula": "Nb2FeRuAs2", "space_group": "Pm", "property": "Bader charges", "method": {"name": "r²SCAN, with Bader's analysis of the density", "program": "our DFT code", "known_error": "In our tests on over 100 crystals, our DFT code's and VASP's mean charges of an element differed by 0.01 e in the median, and by about 0.3 e at most, in perchlorates, where our DFT code's match a calculation with all the electrons."}, "notes": ["Sites are numbered by element in the order of the structure's list, and are given only where an element's atoms differ by 0.05 e or more.", "A Bader charge is not an oxidation state: in a salt it's usually smaller, and in an alloy it also counts how the atoms share the space.", "Our own script averages the atoms' charges, and gives any maximum of the density on a bond between two like atoms of a non-metal or metalloid to those atoms.", "The remaining notes are on the crystal's structure and ground state.", "r²SCAN puts the magnetic metals Cr, Fe and Co too low in energy beside many of their compounds, so one that has been made can seem unstable, most of all where that element is among its competing phases."], "values": {"mean_charges_e": {"Nb": 1.27, "Fe": -0.42, "Ru": -0.77, "As": -0.67}, "charges_of_unlike_sites_e": {"Nb1": 1.27, "Nb2": 1.3, "Nb3": 1.24, "Nb4": 1.26, "Nb5": 1.23, "Nb6": 1.27, "Nb7": 1.33, "Nb8": 1.24, "As1": -0.8, "As2": -0.67, "As3": -0.63, "As4": -0.6, "As5": -0.68, "As6": -0.6, "As7": -0.74, "As8": -0.68}, "mean_basin_volumes_Å3": {"Nb": 14.3, "Fe": 12.8, "Ru": 17.7, "As": 19.4}}, "structure": {"cell": {"a": 7.12, "b": 4.093, "c": 13.622, "beta": 99.74}, "sites": [["Nb", "1a", 0, 0, 0], ["Nb", "1a", 0.2402, 0, 0.7491], ["Nb", "1a", 0.4874, 0, 0.4865], ["Nb", "1a", 0.7519, 0, 0.2481], ["Nb", "1b", 0.2339, 0.5, 0.2462], ["Nb", "1b", 0.4791, 0.5, 0.9932], ["Nb", "1b", 0.7384, 0.5, 0.7443], ["Nb", "1b", 0.9883, 0.5, 0.4867], ["Fe", "1a", 0.0553, 0, 0.1851], ["Fe", "1a", 0.2996, 0, 0.9333], ["Fe", "1a", 0.8038, 0, 0.4285], ["Fe", "1b", 0.3004, 0.5, 0.4273], ["Ru", "1a", 0.5498, 0, 0.6788], ["Ru", "1b", 0.0513, 0.5, 0.6804], ["Ru", "1b", 0.5538, 0.5, 0.1831], ["Ru", "1b", 0.803, 0.5, 0.9343], ["As", "1a", 0.1171, 0, 0.3686], ["As", "1a", 0.3577, 0, 0.1188], ["As", "1a", 0.6053, 0, 0.8716], ["As", "1a", 0.8616, 0, 0.6097], ["As", "1b", 0.121, 0.5, 0.8725], ["As", "1b", 0.3598, 0.5, 0.6093], ["As", "1b", 0.6165, 0.5, 0.3722], ["As", "1b", 0.8753, 0.5, 0.1241]], "relaxed_in": "r²SCAN", "starting_structure": "a calculated one from the Open Quantum Materials Database"}, "ground_state": {"method": "r²SCAN", "program": "our DFT code", "energy_above_hull_meV_per_atom": 59, "magnetic_order": "none"}, "notes_on_the_results": {"notes": ["The remaining notes are on the crystal's structure and ground state.", "At its size, the gap in r²SCAN is typically 20 to 40% too narrow, by our tests, and can be under half the real one."]}, "run_times": {"this_property": ["Our DFT code, r²SCAN single point with Bader charges (24 atoms, 120 k-points): 93 s on 16 vCPUs (AMD EPYC)."]}}